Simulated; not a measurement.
{"property": "XPS core-level shifts at a defect", "host": "silicon", "formula": "Si", "space_group": "Fd-3m", "defect": "As on a site of Si next to an interstitial C", "symbol": "As_Si–C_i(+1)", "charge": 1, "series": ["Core-level shifts of As in silicon", "Core-level shifts of C in silicon", "Core-level shifts of the host's atoms around a guest on a site of Si next to an interstitial C in silicon"], "method": "Every value is calculated by DFT, and not measured, in the plane-wave PAW program VASP 6.6.1. The cell has 216 sites, on a lattice from r²SCAN in our DFT code, with one mean-value k-point, a cutoff of 410 eV and the PAW files As_GW, C and Si_GW. The start is the lowest state of this charge in an earlier search of many sites, shapes and spins, in r²SCAN and HSE06. Its relaxation is in the meta-GGA r²SCAN, as a closed shell. That state's bonds, charges and core levels are used to choose at most three atoms, within 5.5 Å of the defect. On that structure, r²SCAN, the screened hybrid HSE06 and the GGA PBEsol give each one's binding energy as the difference of two total energies (ΔSCF), without and with a whole core hole. Its electron leaves the cell, the valence electrons relax, and the atoms and the other core electrons are held. The hole has no spin, and there is no spin–orbit coupling. Such an energy holds a constant of the PAW file, so only its shift is given, from a reference in the same supercell. Our own code aligns each cell with the perfect one by its far atoms' core levels, and takes out the potential of a charged defect's images, as Kumagai and Oba's point charges (Phys. Rev. B 89, 195205) in the crystal's calculated static permittivity. The warm-ups start from neutral atoms' density, which in a charged cell draws a harmless warning from VASP's mixer (BRMIX).", "definitions": "A positive shift is to a higher binding energy. It's that between two peaks of one sample, with one Fermi level, in the limit of few defects. A defect that moves the Fermi level also moves all the peaks together, which isn't counted. A charged defect's own potential is counted, with no screening by free carriers or by a nearby defect of the other sign. The initial-state part is from the Kohn–Sham core level in the ground state, and the screening part is the rest, which is negative where the electrons screen the hole better than at the reference. The final state is the one that an SCF with a closed shell reached, and there are no satellites, widths or intensities. Few atoms lie beside a dilute defect, so a shift doesn't show that its peak could be seen. A small v is a vacancy.", "lab_check": "This method missed its lab check, whose mark was a mean miss of 25%. On 36 shifts of a host's atom with one or two known bonds changed, r²SCAN's mean miss was 0.63 eV, or 56% of the measured shifts' mean size (59% in HSE06 and 52% in PBEsol). Of the 34 that were measured at 0.3 eV or more, it gave 33 the right sign and 1 almost no shift, but it gave the smaller shift of Si–H in silicon the wrong sign. All are lines of O, C, Si, Ge or As, so no metal's line was checked, and none was measured at a lone defect in a bulk crystal. They are of the same bond at a surface, at an interface or in a film, where its strain, screening and charge differ. Our shift was too large in 13 of the 14 where our defect was charged (mostly O–H), and too small in 15 of the 22 where it was neutral. On 6 shifts between two forms of a guest, mostly in heavily doped or implanted samples, r²SCAN's mean miss was 2.55 eV (89%), with every sign right. Most of that miss is from two shifts in SiO₂ between forms of opposite charge, which it made about 2.5 times too large.", "known_error": "In our tests in r²SCAN, a cell about twice as large moved 35 shifts at 16 charged defects by a mean 0.02 eV (1.5% of their mean size) and at most 0.08, and 12 shifts at 6 neutral ones by a mean 0.04 eV (6%) and at most 0.15, at a deep defect in silicon. A cutoff of 600 eV with harder PAW files for the light elements moved 20 shifts by a mean 0.01 eV (0.7%). Like atoms' core levels in the perfect cells differ by up to 0.04 eV, and mostly by under 0.01, so a shift of under 0.1 eV means little. Searching 61 defects again, with three times the random moves, found a lower state at 7 of their 183 stable charges (4%).", "notes": ["With one k-point, atoms that should be alike beside a deep defect in silicon can differ in their places and shifts, and the most shifted of them is the one given. ", "This PAW file for As freezes the shallow 3d shell that holds the hole, which can put its shifts off, above all beside O or F. ", "In our tests on a few gas molecules, the frozen core of this PAW file for Si made Si 2p shifts about 10% larger than all-electron ΔSCF's in PySCF with bonds to F or Cl, and about 20% with bonds to O."], "lines": [{"line": "As 3d", "atom": "As1", "which": "the defect's own As", "neighbours_in_r²SCAN": "4 Si at 2.39 to 2.42 Å", "against": "the line of As_Si(+1) in the same crystal", "shift_eV": {"r²SCAN": -0.27, "HSE06": -0.27, "PBEsol": -0.25}, "agreement_between_methods": "The three methods agree on the sign. They span 0.02 eV, or 8% of their mean size.", "parts_in_r²SCAN_eV": {"initial_state": -0.26, "screening": -0.01}, "alignment_and_images_included_in_r²SCAN_eV": 0.01, "reference_sites_in_r²SCAN": [{"neighbours": "4 Si at 2.42 Å"}]}, {"line": "C 1s", "atom": "C2", "which": "the defect's own C", "neighbours_in_r²SCAN": "3 Si at 1.74 to 1.82 Å", "against": "the line of C_Si(0) in the same crystal", "shift_eV": {"r²SCAN": -2.05, "HSE06": -2.15, "PBEsol": -1.92}, "agreement_between_methods": "The three methods agree on the sign. They span 0.23 eV, or 11% of their mean size.", "parts_in_r²SCAN_eV": {"initial_state": -2.09, "screening": 0.04}, "alignment_and_images_included_in_r²SCAN_eV": 0.26, "reference_sites_in_r²SCAN": [{"neighbours": "4 Si at 2.01 to 2.02 Å"}]}, {"line": "Si 2p", "atom": "Si4", "which": "the Si whose bonds the defect changes most, or one of several such, which is on or near a site of its own, 1.8 Å from the nearest part of the defect", "neighbours_in_r²SCAN": "1 C at 1.78 Å, 2 Si at 2.32 to 2.45 Å and 1 As at 2.40 Å", "against": "the line of Si in the perfect crystal", "shift_eV": {"r²SCAN": 0.91, "HSE06": 0.92, "PBEsol": 0.81}, "agreement_between_methods": "The three methods agree on the sign. They span 0.11 eV, or 12% of their mean size.", "parts_in_r²SCAN_eV": {"initial_state": 0.83, "screening": 0.08}, "alignment_and_images_included_in_r²SCAN_eV": 0.23, "reference_sites_in_r²SCAN": [{"neighbours": "4 Si at 2.36 Å"}]}], "structure_in_r²SCAN": {"shape": "One As lies on a 4-fold site of Si, with 4 Si at 2.39 to 2.42 Å. One C lies between the sites, with 3 Si at 1.74 to 1.82 Å. Those two atoms are 3.27 Å apart.", "largest_force_eV_per_Å": 0.03, "triplet_above_the_closed_shell_at_this_structure_and_k_point_eV": 0.49, "nearest_and_most_shifted_atoms": {"columns": "atom, x, y and z (Å from the defect's middle), and initial-state shift (eV; As 3d, C 1s and Si 2p) from its own site in the perfect crystal, or for one of the defect's own atoms from its reference", "rows": ["As1 -0.006 -1.383 -0.871 -0.26", "C2 0.006 1.383 0.872 -2.09", "Si3 -0.033 1.411 2.613 +0.77", "Si4 1.264 0.219 0.383 +0.83", "Si5 -1.199 2.645 0.353 +0.45", "Si6 1.398 -2.759 -2.233 +0.65", "Si7 -1.410 0.051 -2.220 +0.71", "Si8 -1.386 -2.705 0.611 +0.81", "Si9 -2.766 1.397 -0.837 +0.15", "Si10 2.783 1.425 -0.894 +0.11", "Si11 0.026 4.194 -0.871 +0.02", "Si12 1.439 2.894 3.553 +0.18", "Si13 -1.476 -0.073 3.572 +0.20", "Si14 1.388 2.801 -2.195 +0.17", "Si15 2.577 -1.182 1.912 +0.49", "Si16 -0.023 -4.079 -3.536 +0.23", "Si17 -2.706 -1.284 1.956 +0.44"]}, "references": {"As_Si(+1)": "One As lies on a 4-fold site of Si, with 4 Si at 2.42 Å.", "C_Si(0)": "One C lies on a 4-fold site of Si, with 4 Si at 2.01 to 2.02 Å."}, "primitive_cell_Å": ["0.0000 2.7221 -2.7221", "-2.7221 -2.7221 0.0000", "0.0000 2.7221 2.7221"], "supercell_matrix": [[-3, -6, -3], [-3, 0, 3], [-3, 0, -3]], "nearest_image_Å": 16.3}, "run_times": ["r²SCAN relaxation in VASP, with core levels and a triplet's single point, 2 runs (216 to 217 atoms): 1,346 to 1,992 s each on 16 vCPUs (AMD EPYC).", "r²SCAN relaxation of the perfect cell in VASP, with core levels and Bader charges (216 atoms): 645 s on 16 vCPUs (AMD EPYC).", "r²SCAN relaxation in VASP, with core levels, a triplet's single point and Bader charges (216 atoms): 1,351 s on 16 vCPUs (AMD EPYC).", "r²SCAN single point in VASP, and its Bader charges in critic2 (216 atoms): 600 s on 16 vCPUs (AMD EPYC).", "r²SCAN single points without a core hole and with each, in VASP, from a semilocal warm-up, 4 runs (216 to 217 atoms): 972 to 1,777 s each on 16 vCPUs (AMD EPYC).", "HSE06 single point without a core hole, in VASP, from a semilocal warm-up, 4 runs (216 to 217 atoms): 932 to 1,399 s each on 16 vCPUs (AMD EPYC, Intel Xeon).", "HSE06 single point with a core hole, in VASP, from a semilocal warm-up, 6 runs (216 to 217 atoms): 1,426 to 2,372 s each on 16 vCPUs (AMD EPYC).", "PBEsol single points without a core hole and with each, in VASP, from a semilocal warm-up, 4 runs (216 to 217 atoms): 415 to 1,558 s each on 16 vCPUs (AMD EPYC).", "PBEsol single point without a core hole, in VASP, from a semilocal warm-up (216 atoms): 205 s on 16 vCPUs (AMD EPYC)."]}